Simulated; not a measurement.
{"formula": "K2O", "space_group": "Fm-3m", "property": "relaxed structure and ground state", "method": {"name": "r²SCAN0", "program": "dft", "in_general": "The crystal is relaxed with density functional theory in a plane-wave PAW code, using r²SCAN0, a hybrid of r²SCAN with a quarter of exact exchange, with spin. DFT starts from a learned potential's guess (PET-MAD or PET-OMat) where that lies near the starting structure, and from the starting structure too where the guess goes far. A few collinear magnetic orders are tried wherever a moment survives, and the relaxation keeps the starting symmetry unless such an order lowers it. All this is at 0 K, for perfectly ordered crystals, without zero-point energy, spin–orbit coupling, a Hubbard U or long-range dispersion forces. Here r²SCAN relaxes each crystal first and searches its magnetic orders. r²SCAN0 then relaxes it again on a coarser k-mesh, and its energy is corrected to the usual mesh by the change that r²SCAN shows between the two. In HSE06, where we tested it, that leaves an error of about 2 meV per atom in an insulator, and up to 20 in a metal. Where both functionals give a crystal no moments and a gap of over 0.15 eV, and r²SCAN shows that the coarser mesh displaces its structure, that is corrected in the same way."}, "structure": {"cell": {"a": 6.33}, "sites": [["K", "8c", 0.25, 0.25, 0.25], ["O", "4a", 0, 0, 0]], "relaxed_in": "r²SCAN0", "starting_structure": "a measured one from the Crystallography Open Database", "before_relaxation": {"space_group": "Fm-3m", "cell": {"a": 6.436}, "sites": [["K", "8c", 0.25, 0.25, 0.25], ["O", "4a", 0, 0, 0]]}}, "values": {"volume_Å3_per_atom": 21.14, "density_g_per_cm3": 2.47, "formation_energy_eV_per_atom": -1.107, "band_gap_eV": 4.12, "least_direct_gap_eV": 4.66, "magnetic_order": "none"}, "measured": ["Measured at an unlisted temperature: a = 6.436 Å (Zintl et al., Zeitschrift für Elektrochemie und angewandte physikalische Chemie 40, 588, 1934; COD 1010878). Cells that old were often given in kX units, and so may be 0.2% too short. The relaxed volume is 4.9% smaller."], "notes_on_the_results": {"notes": ["Relaxed K₂O: space group Fm-3m, 3 atoms in the primitive cell, 21.14 Å³ per atom, 2.47 g/cm³", "Neighbours: K has 4 O at 2.74 Å [KO₄ tetrahedron]. O has 8 K at 2.74 Å [OK₈ cube]. The shortest K–K distance is 3.17 Å.", "Formation energy: −1.107 eV per atom, from bcc K (space group Im-3m) and O₂ molecules.", "Magnetism: no moments.", "r²SCAN had relaxed the crystal to 21.47 Å³ per atom.", "Band gap (r²SCAN0): 4.12 eV, indirect, from X to Γ. The least direct gap is 4.66 eV, at Γ. On this structure r²SCAN's gap is 2.31 eV, and its least direct gap is 2.84 eV."]}, "run_times": {"this_calculation": ["r²SCAN single point, 4 runs (3 atoms): from 4 s (5×5×5 k-mesh, spin-polarised) to 5 s (5×5×5 k-mesh) on 4 vCPUs (AMD EPYC), summing to 19 s.", "r²SCAN relaxation (3 atoms, 5×5×5 k-mesh, 2 steps): 5 s on 4 vCPUs (AMD EPYC).", "r²SCAN0 relaxation (3 atoms, 5×5×5 k-mesh, 4 steps): 8 s on 16 vCPUs (AMD EPYC).", "r²SCAN single point with band energies, 3 runs (3 atoms, 5×5×5 k-mesh): from 4 s (bands at 15 k-points) to 5 s (bands at 12 k-points) on 4 vCPUs (AMD EPYC), summing to 14 s.", "r²SCAN0 single point with band energies (3 atoms, 5×5×5 k-mesh, bands at 1 k-point): 13 s on 16 vCPUs (Intel Xeon).", "Together these used 8.1 vCPU-minutes."]}}